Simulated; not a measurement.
{"formula": "LaNiIr", "space_group": "P-6m2", "property": "Mössbauer parameters", "of": {"nucleus": "193Ir"}, "method": {"name": "r²SCAN", "program": "dft", "known_error": "These runs use's own PAW data, which differ from the ground state's."}, "notes": ["Spin–orbit coupling is left out, which can move the gradients at and beside Ir. In our tests it moved some heavy elements' by next to nothing, and Bi's in Bi₂Se₃ by over half."], "values": {"sites": {"Ir": {"isomer_shift_mm_per_s": 2.43, "quadrupole_splitting_mm_per_s": 1.84, "Vzz_1e21_V_per_m2": 11.9, "asymmetry": 0, "Vzz_axis": "along c"}}}, "structure": {"cell": {"a": 4.147, "c": 4.116}, "sites": [["La", "1a", 0, 0, 0], ["Ni", "1d", "1/3", "2/3", 0.5], ["Ir", "1f", "2/3", "1/3", 0.5]], "relaxed_in": "r²SCAN", "starting_structure": "a calculated one from the Alexandria database"}, "ground_state": {"method": "r²SCAN", "program": "dft", "energy_above_hull_meV_per_atom": 33, "magnetic_order": "none"}, "notes_on_the_results": {"notes": ["The parameters are for atoms at rest. Velocities are for the γ ray of 73 keV. The splitting has the sign of eQVzz, for the ground level's tabulated quadrupole moment Q of +751 mb (Stone, IAEA, INDC(NDS)-0833, 2021).", "By Löwdin's projections in the DFT code, Ir's d orbitals hold 8.17 electrons, and dxy + dx²−y² − (dxz + dyz)/2 − dz² is −0.24, with z along the axis of Vzz. These counts move charge from anions to cations, so they compare only between sites with like neighbours, and to about 0.03 electron. A positive imbalance makes Vzz more positive, but uneven p orbitals, which aren't counted, often outweigh it.", "The isomer shift is against Ir metal, from the density at the nucleus by a straight line that is fitted to the measured shifts of 7 sites. So few sites make the known error itself unsure, and five of them are complex ions, which we calculated in salts of our own choice.", "The remaining notes are on the crystal's structure and ground state.", "Another structure of this formula, one from Alexandria in space group Imma, lies 27 meV per atom below the crystal."]}, "run_times": {"this_property": ["r²SCAN single point with electric field gradients (3 atoms, 27×27×27 k-mesh): 2.6 min on 4 vCPUs (Intel Xeon).", "r²SCAN single point with electric field gradients on a coarser k-mesh as a check (3 atoms, 20×20×20 k-mesh): 79 s on 4 vCPUs (Intel Xeon).", "r²SCAN single point (3 atoms, 16×16×16 k-mesh): 32 s on 4 vCPUs (Intel Xeon).", "Together these used 18 vCPU-minutes."]}}